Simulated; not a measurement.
{"formula": "YNiP", "space_group": "P6_3/mmc", "property": "surface energy and work function", "of": {"face": "(0 0 0 1)", "terminations": ["Y, with NiP at 1.94 Å beneath it as cut", "NiP, with Y at 1.96 Å beneath it as cut"]}, "method": {"name": "r²SCAN on a slab", "program": "dft", "known_error": "In our r²SCAN tests, work functions were 0.2 eV too low on average and up to 0.7 (37 faces of 16 crystals), and five elements' mean surface energies within 21% of measurement; compounds' are untested."}, "notes": ["The slab has no spin, so any moment that Ni would take up at the face is left out.", "The surface stress is rough: in our test on one face of a metal, it went from 0.8 to 1.9 N/m with the mesh and the thickness.", "The cut breaks 23.1 Y–Ni (2.93 Å) and 23.1 Y–P (2.98 Å) bonds per nm², for the two new faces together.", "The slab's two sides differ, so its energy and stress are their means, and any pair of numbers is in the order of the terminations.", "The slab is bare and stoichiometric. A learned potential (PET-OMat) chose its cut and starting positions, from which r²SCAN relaxed it, with its middle held. A reconstruction may have been missed, and no other thickness was tried."], "values": {"mean_surface_energy_J_per_m2": 1.9, "work_function_eV": [3.91, 5.11], "mean_tensile_surface_stress_averaged_over_directions_N_per_m": 1.5, "outer_atoms_move_out_from_slab_middle_A": [{"Y": -0.15}, {"P": -0.09, "Ni": 0.06}]}, "structure": {"cell": {"a": 3.87, "c": 15.585}, "sites": [["Y", "2a", 0, 0, 0], ["Y", "2b", 0, 0, 0.25], ["Ni", "4f", "1/3", "2/3", 0.128], ["P", "4f", "1/3", "2/3", 0.6231]], "relaxed_in": "r²SCAN", "starting_structure": "a calculated one from the Materials Project", "slab": {"atoms": 12, "thickness_A": 15.6, "surface_cell": {"a": 3.87, "b": 3.87, "gamma": 120.0}}}, "ground_state": {"method": "r²SCAN", "program": "dft", "energy_above_hull_meV_per_atom": 0, "magnetic_order": "none"}, "notes_on_the_results": {"notes": ["Another cut of this face gives 1.95 J/m²."]}, "run_times": {"this_property": ["The learned potential PET-OMat, first guess at the structure, which DFT may not use (12 atoms): 12 s on 4 vCPUs (AMD EPYC).", "The learned potential PET-OMat, screening and relaxations of candidate slabs, 3 runs (at most 112 atoms): from 38 s (1 face) to 2.5 min (14 faces) on 16 vCPUs (AMD EPYC), summing to 4.1 min.", "r²SCAN relaxation in a fixed cell, 5 runs (cell with vacuum): from 11 s (12 atoms, 100 k-points, 5 steps) to 95 s (48 atoms, 30 k-points, 5 steps) on 16 vCPUs (AMD EPYC), summing to 5.3 min.", "r²SCAN single point, 7 runs: from 32 s (12 atoms, 1,120 k-points) to 98 s (48 atoms, 56 k-points, cell with vacuum) on 16 vCPUs (AMD EPYC), summing to 7.8 min.", "r²SCAN single point, 2 runs (12 atoms): 23 s (980 k-points) and 28 s (196 k-points, cell with vacuum) on 4 vCPUs (AMD EPYC).", "Together these used 4.6 vCPU-hours.", "These runs were for 5 cuts of its faces together."]}}